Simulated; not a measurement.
{"formula": "Hf", "space_group": "P6_3/mmc", "property": "the elastic constants, and the bulk, shear and Young's moduli", "method": {"name": "small strains, starting from the crystal as relaxed in PBEsol", "program": "our DFT code", "run_in": "PBEsol", "as_run": ["Our DFT code strained the relaxed crystal, in PBEsol."], "in_general": "The cell is strained slightly along each independent direction, its atoms are relaxed, and the elastic constants are read from the stresses, in the ground state's own method and magnetic order. The moduli are Hill's means for a dense polycrystal at 0 K. They say how a perfect crystal gives at first, and nothing of when it yields or breaks. Our DFT code, VASP or ABINIT gives the forces and stresses, and our own scripts fit the constants to them. Outside our DFT code they also relax the atoms, and they correct VASP's stress for its cutoff."}, "notes": ["Our DFT code strained the relaxed crystal, in PBEsol."], "structure": {"cell": {"a": 3.159, "c": 4.998}, "sites": [["Hf", "2c", "1/3", "2/3", 0.25]], "relaxed_in": "PBEsol", "starting_structure": "a measured one from the Crystallography Open Database"}, "values": {"bulk_modulus_in_GPa": 114, "shear_modulus_in_GPa": 56, "Young's_modulus_in_GPa": 145}, "notes_on_the_results": {"notes": ["Elastic constants in GPa (atoms relaxed under strains of about 2%, x along a and y in the plane of a and b): C₁₁ = 188, C₁₂ = 73.6, C₁₃ = 73.3, C₃₃ = 206, C₄₄ = 52.2.", "A polycrystal, by Hill's mean: bulk modulus 114 GPa, shear modulus 56.4 GPa, Young's modulus 145 GPa, Poisson's ratio 0.29."]}, "run_times": {"this_calculation": ["Our DFT code, PBEsol relaxation in a fixed cell for the elastic constants, 2 runs (2 atoms, 11,492 k-points, 1 step): 14 s each on 4 vCPUs (Intel Xeon).", "Our DFT code, PBEsol relaxation in a fixed cell for the elastic constants, 2 runs (2 atoms, 11,492 k-points, 3 steps): 21 to 28 s each on 16 vCPUs (AMD EPYC).", "Together these used 15 vCPU-minutes."]}}